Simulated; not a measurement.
{"formula": "Tl2AgMnCl6", "space_group": "I4/m", "property": "band gap", "method": {"name": "HSE06, without phonons or spin–orbit coupling", "program": "dft", "known_error": "In our tests HSE06 and r²SCAN disagreed on which magnets are half-metals, as on Co₂MnSi and Co₂FeSi, and we have no test of one spin's gap against measurement."}, "notes": ["HSE06 exaggerates a metal's splitting of the spins, and can make a half-metal of one that really has no such gap, or no moments.", "The calculation keeps the crystal's symmetry, so it could miss a gap that needs orbitals or charges to order, or atoms to pair.", "The remaining notes are on the crystal's structure and ground state.", "r²SCAN+U+rVV10 can choose the wrong magnetic order, or give one to a crystal that really has none."], "caution": "The crystal's structure or ground state is in some doubt; see the notes after the results.", "structure": {"cell": {"a": 6.991, "c": 10.145}, "sites": [["Tl", "4d", 0, 0.5, 0.25], ["Ag", "2a", 0, 0, 0], ["Mn", "2b", 0, 0, 0.5], ["Cl", "4e", 0, 0, 0.2614], ["Cl", "8h", 0.2196, 0.2931, 0]], "relaxed_in": "r²SCAN+U+rVV10 (U = 1.7 eV on Mn)", "starting_structure": "a calculated one from the Alexandria database"}, "values": {"band_gap_eV": 0.0, "gap_of_one_spin_eV": 4.94, "sizes_of_the_largest_moments_within_atomic_spheres_μB": {"Mn": 4.14, "Ag": 0.19}}, "ground_state": {"method": "r²SCAN+U+rVV10", "program": "dft", "energy_above_hull_meV_per_atom": 11, "band_gap_eV": 0.0, "band_gap_with_spin_orbit_eV": 0.0, "magnetic_order": "ferromagnetic"}, "notes_on_the_results": {"notes": ["It is a half-metal in HSE06: the minority spin has a gap of 4.94 eV, with the Fermi level about 1.2 eV above the gap's lower edge.", "In r²SCAN+U+rVV10 it is a half-metal too.", "The remaining notes are on the crystal's structure and ground state.", "The crystal's relaxation began in space group P-1 with 10 atoms in the primitive cell, and ended within 0.03 Å of the higher symmetry of space group I4/m.", "The crystal comes out as a metal with its U, which suits insulators: a U favours moments, and an order of charges or orbitals that would open a gap can be missed."]}, "run_times": {"this_property": ["HSE06 single point with band energies, 2 runs (10 atoms, 4×4×4 k-mesh, bands at 2 k-points, spin-polarised): 44 to 78 s each on 16 vCPUs.", "PBEsol+U single point, 2 runs (10 atoms, 12 k-points, spin-polarised): 6 to 7 s each on 4 vCPUs (AMD EPYC).", "PBEsol+U search for the lowest filling of the orbitals (10 atoms, 12 k-points, spin-polarised, light settings): 6 s on 4 vCPUs (AMD EPYC).", "Together these used 34 vCPU-minutes."]}}